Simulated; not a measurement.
{"formula": "TiNiAs", "space_group": "Pnma", "property": "electric field gradients and quadrupole couplings", "method": {"name": "r²SCAN", "program": "our DFT code", "known_error": "In our tests on 74 crystals, 83 quadrupole couplings of various elements lay typically 10% from the measured ones, and within 25% four times in five, though small ones can be far off."}, "notes": ["The gradients are for atoms at rest. Vzz is the tensor's principal value of largest size. A coupling is the size of eQVzz/h, for the isotope's tabulated quadrupole moment Q (Stone, IAEA, INDC(NDS)-0833, 2021).", "The gradient at Ni is less sure than the known error says. In our repeats of gradients over 0.3 × 10²¹ V/m² that passed our other checks, our DFT code's and VASP's sizes differed by over a quarter at 17 of 48 sites of Ni and 12 of 44 of Ir, against 4% of all others."], "caution": "Some of these results are doubtful; see the notes after them.", "values": {"sites": {"Ti": {"Vzz_1e21_V_per_m2": 1.37, "asymmetry": 0.27, "isotope": "49Ti", "quadrupole_coupling_size_MHz": 8.16, "highest_NQR_line_MHz": 1.73}, "Ni": {"Vzz_1e21_V_per_m2": 2.01, "asymmetry": 0.19, "isotope": "61Ni", "quadrupole_coupling_size_MHz": 7.86, "highest_NQR_line_MHz": 3.95}, "As": {"Vzz_1e21_V_per_m2": 5.98, "asymmetry": 0.28, "Vzz_axis": "at 55° to its shortest bond (to Ni)", "isotope": "75As", "quadrupole_coupling_size_MHz": 44.9, "highest_NQR_line_MHz": 22.8}}}, "structure": {"cell": {"a": 6.213, "b": 3.702, "c": 7.101}, "sites": [["Ti", "4c", 0.0247, 0.25, 0.1778], ["Ni", "4c", 0.1485, 0.25, 0.565], ["As", "4c", 0.2683, 0.25, 0.8788]], "relaxed_in": "r²SCAN", "starting_structure": "a calculated one from the Materials Project"}, "ground_state": {"method": "r²SCAN", "program": "our DFT code", "energy_above_hull_meV_per_atom": 0, "magnetic_order": "none"}, "notes_on_the_results": {"notes": ["By Löwdin's projections, As's p orbital along the axis of Vzz holds 1.31 electrons, and the two across it 1.35 each on average. These counts move charge from anions to cations, so they compare only between sites with like neighbours, and to about 0.03 electron. In our tests an imbalance of under 0.2 electron followed the gradient poorly.", "At Ti and Ni, a coarser mesh of k-points may change the gradient by up to a quarter, or by 0.04 × 10²¹ V/m² where it is small.", "The remaining notes are on the crystal's structure and ground state.", "Learned potentials relaxed some other structures of this formula and put them higher, and DFT didn't calculate them, so one may still be lower."]}, "run_times": {"this_property": ["Our DFT code, r²SCAN single point with electric field gradients (12 atoms, 1,176 k-points): 16 s on 16 vCPUs (AMD EPYC).", "Our DFT code, r²SCAN single point with electric field gradients (12 atoms, 540 k-points): 34 s on 4 vCPUs (AMD EPYC).", "Our DFT code, r²SCAN single point (12 atoms, 540 k-points): 47 s on 4 vCPUs (AMD EPYC).", "Together these used 9.7 vCPU-minutes."]}}